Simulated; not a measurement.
{"formula": "Ag2PdCl2F2", "space_group": "Cmce", "property": "refractive index and optical absorption", "method": {"name": "r²SCAN by independent particles, moved to HSE06's gap, without excitons, local fields, phonons or spin–orbit coupling", "program": "dft", "known_error": "In our tests on 54 crystals with direct gaps over 1.2 eV, it missed the refractive index measured below the gap by 3% on average, while Abbe numbers were about a quarter too high, and absorption near the edge was often only half the measured."}, "notes": ["The onsets share the error of HSE06's gap. We have no test on such crystals, and in our tests on nine compounds of Pd, Pt or Ir without moments, none an oxide, fluoride or chloride, HSE06 missed the measured gap by 0.3 eV on average, either way.", "The remaining notes are on the crystal's structure and ground state.", "r²SCAN puts Cu's and Ag's filled d levels too high, so such a compound's gap is typically 1 to 2 eV too narrow, and can close."], "caution": "Some of these results are doubtful; see the notes after them.", "structure": {"cell": {"a": 8.438, "b": 7.749, "c": 8.235}, "sites": [["Ag", "8e", 0.25, 0.2155, 0.25], ["Pd", "4a", 0, 0, 0], ["Cl", "8d", 0.274, 0, 0], ["F", "8f", 0, 0.1658, 0.8192]], "relaxed_in": "r²SCAN", "starting_structure": "a calculated one, made by putting other elements into a structure from the Materials Project or the Crystallography Open Database and relaxing it with the learned potential PET-OMat"}, "values": {"refractive_index_at_long_wavelengths": 1.97, "electronic_permittivity": 3.9, "refractive_index_at_589_nm": 2.05, "refractive_index_at_589_nm_by_polarisation": {"along a": 2.1, "along b": 2.0, "along c": 2.05}, "birefringence_at_long_wavelengths": 0.092, "birefringence_at_589_nm": 0.1, "abbe_number": null, "onset_of_direct_absorption_at_1_per_μm_eV": 3.03, "onset_above_band_gap_eV": 0.58, "onset_of_direct_absorption_at_10_per_μm_eV": 3.49, "direct_absorption_at_589_nm_per_μm": 0, "efficiency_of_an_ideal_solar_cell_0.5_μm_thick_by_direct_absorption_percent": 4.1}, "ground_state": {"method": "r²SCAN", "program": "dft", "energy_above_hull_meV_per_atom": 7, "magnetic_order": "none"}, "notes_on_the_results": {"notes": ["Every transition is moved up by 1.33 eV, which makes the least direct gap 2.49 eV, as in HSE06. The band gap in HSE06 is 2.45 eV, and without phonons nothing is absorbed between the two.", "The transition across r²SCAN's least direct gap, at Γ, is forbidden or nearly so: its Kane energy 2|p|²/m is under 0.01 eV. No transition at that point up to 3.0 eV higher has a mean Kane energy of 1 eV.", "Direct absorption that is under 1 per μm, but can still matter in a thick piece, begins at the least direct gap of 2.49 eV.", "Some polarisation reaches 1 per μm at 2.98 eV, and at 3.12 eV all of them do, a spread of 0.14 eV. By axis, it is first reached at 3.03 eV along a, 3.12 eV along b and 2.98 eV along c.", "Up to 9 eV, the mean ε₂, smoothed by 0.1 eV, has peaks of 2.1 at 3.8 eV, 6.1 at 6.0 eV and 5.6 at 7.7 eV.", "The mean index rises by 0.0734 from 656 to 486 nm, for an Abbe number of 14.3, which doesn't count, since the crystal absorbs at or near those wavelengths.", "Sunlight (AM1.5G) offers 6.8 mA/cm² above the band gap of 2.45 eV, of which a film 500 nm thick on a mirror, with no reflection at its front, absorbs 2.1. With only the radiative loss of a perfect absorber with that gap, a film's efficiency would be 4.1%. That is as uncertain as the absorption near the edge.", "The shift exceeds the gap that it corrects, so the strength of the absorption near the edge is uncertain."]}, "run_times": {"this_property": ["HSE06 single point with band energies (14 atoms, 64 k-points, bands at 1 k-point): 26 s on 16 vCPUs (AMD EPYC).", "r²SCAN single point with independent-particle optics (14 atoms, 72 k-points, 36-point k-mesh for the optics, 147 bands, k·p interpolation between the k-points): 86 s on 4 vCPUs (AMD EPYC).", "r²SCAN single point with independent-particle optics (14 atoms, 72 k-points, 1 k-point for the optics, 30 empty bands): 19 s on 4 vCPUs (AMD EPYC).", "Together these used 14 vCPU-minutes."]}}